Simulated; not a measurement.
{"material": "amorphous Zn₆₆Ga₃₄ oxide", "nominal_atomic_percent": {"Ga": 15.67, "O": 53.92, "Zn": 30.41}, "how_its_cells_were_made": "The learned potential PET-MAD-S 1.6 cooled 6 melts of about 102 atoms (starting temperature 2700 to 3400 K) at 66 to 210 K/ps, with its pressure corrected to DFT's, to 45% of their starting temperature, and then to 300 K in a few ps. VASP, in r²SCAN+rVV10 without spin, then relaxed each glass's atoms and volume at 0 K. Springs kept the hot anions from pairing. So fast a quench leaves more disorder than a real glass has, and the composition may really crystallise or unmix.", "cell": "Number 6 of 6. One cell's values scatter about the glass's.", "atoms_in_the_cell": {"Ga": 16, "O": 55, "Zn": 31}, "structure": {"method": "A learned potential's quench, last relaxed in r²SCAN+rVV10 by our DFT code.", "cubic_cell_side_angstrom": 10.675, "positions_angstrom": {"Ga": [[9.04, 3.56, 0.5], [5.05, 10.43, 2.66], [1.74, 9.73, 9.88], [4.2, 7.85, 0.31], [6.63, 6.44, 3.22], [1.5, 6.34, 0.1], [2.33, 9.07, 6.84], [3.4, 6.37, 6.82], [9.06, 0.15, 10.4], [8.56, 4.07, 3.65], [5.96, 7.15, 8.59], [7.02, 5.6, 6.1], [4.1, 8.26, 4.42], [10.16, 8.41, 5.33], [0.49, 4.01, 8.59], [8.19, 5.07, 8.92]], "O": [[2.56, 0.85, 9.99], [6.84, 10.53, 2.96], [2.68, 5.28, 5.57], [3.89, 8.09, 6.23], [3.53, 10.64, 7.12], [6.23, 8.98, 8.83], [10.3, 3.57, 4.05], [0.67, 6.05, 1.73], [5.54, 0.72, 10.03], [7.85, 5.62, 4.42], [9.3, 1.28, 6.18], [4.29, 2.29, 4.83], [6.65, 10.63, 5.92], [7.29, 4.15, 10.31], [0.09, 2.91, 1.16], [4.63, 3.49, 10.47], [5.51, 5.13, 2.56], [1.18, 9.31, 5.33], [1.75, 4.97, 9.54], [7.33, 2.72, 3.65], [1.11, 9.86, 8.11], [10.61, 6.8, 4.48], [3.97, 10.1, 4.17], [8.14, 9.44, 0.53], [7.76, 4.49, 7.3], [6.74, 7.26, 6.83], [9.35, 0.6, 2.93], [1.6, 0.9, 2.88], [2.62, 3.94, 2.95], [4.62, 1.42, 2.05], [4.53, 5.98, 8.21], [6.19, 2.08, 7.81], [7.84, 7.31, 2.16], [1.73, 7.23, 7.26], [5.85, 7.8, 4.14], [0.2, 10.64, 0.15], [3.23, 6.37, 0.74], [10.41, 8.56, 2.5], [8.77, 10.63, 8.59], [1.58, 1.83, 5.88], [3.41, 3.23, 7.64], [0.09, 4.41, 6.89], [7.97, 6.89, 9.18], [8.61, 9.1, 4.66], [8.8, 4.71, 1.95], [5.01, 9.09, 1.39], [9.61, 8.13, 7.08], [0.86, 7.95, 10.16], [9.76, 4.48, 9.69], [5.49, 4.73, 5.58], [3.06, 7.32, 3.3], [0.59, 2.15, 8.64], [8.3, 1.77, 0.36], [3.44, 8.92, 9.68], [5.74, 6.83, 10.53]], "Zn": [[0.82, 5.81, 5.84], [7.65, 7.47, 0.28], [5.58, 3.53, 4.01], [2.46, 1.54, 7.87], [10.64, 1.99, 2.98], [3.6, 4.45, 9.17], [7.65, 1.08, 7.28], [7.61, 1.44, 2.18], [6.87, 8.74, 5.54], [0.86, 4.29, 2.41], [8.1, 8.75, 8.08], [10.45, 0.54, 7.61], [8.39, 9.24, 2.64], [4.06, 1.65, 0.24], [1.88, 0.32, 4.71], [0.24, 7.83, 8.38], [6.33, 2.5, 9.68], [1.0, 1.82, 10.57], [5.68, 4.92, 0.58], [10.49, 2.79, 5.89], [9.63, 6.59, 2.46], [0.33, 10.27, 2.1], [1.25, 7.59, 3.15], [3.2, 2.15, 3.06], [2.81, 3.39, 5.68], [6.31, 9.85, 0.09], [8.25, 0.43, 4.66], [4.83, 0.59, 5.7], [5.26, 3.4, 6.93], [4.69, 10.27, 8.64], [3.52, 5.57, 2.62]]}}, "density": {"method": "The volume that VASP's r²SCAN+rVV10 gave after the learned potential's quench.", "known_error": "It was 4% from the measured density (root mean square) in 45 oxide glasses and dense films.", "g_per_cm3": 5.49}, "thermal_conductivity": {"method": "Calculated by the harmonic theory of Allen and Feldman, in r²SCAN+rVV10 without spin, by our plane-wave PAW DFT code. That relaxed the cell's atoms again at its volume, to 0.003 eV/Å, and found its force constants by perturbation theory, at 500 eV and Γ. They were interpolated to 4×4×4 wavevectors, with the long-ranged forces of the Born charges. A mode's diffusivity sums its couplings to the others by the heat flux, and we gave that sum's delta function a Gaussian's standard deviation of 0.95 meV, which is four spacings of the lower half of the modes. The modes have Bose–Einstein statistics, and the structure is frozen at every temperature. Anharmonicity, the long free paths of sound waves, any electrons' heat and a film's interfaces are left out.", "known_error": "It usually reads low, and it failed its check on films. For about 55 bulk oxide glasses at room temperature, it gave a median 0.8 of the measured value, and 0.65 to 1.1 for eight in ten. About a quarter of those were measured as diffusivities, which we multiplied by our own heat capacities. For 19 oxide and nitride films the median was 0.8 too, but that range was 0.5 to 1.6, and it predicted the changes between one laboratory's films no better than assuming none. In–Zn and In–Ga–Zn oxides read 0.45 to 0.75, and no oxide of Hf or Zr could be checked. Other temperatures are nearly unchecked, and the cold values can be much lower still, as Si₃N₄'s was at 100 K.", "at_300_k_w_per_m_k": 0.779, "along_x_y_and_z_at_300_k_w_per_m_k": [0.812, 0.767, 0.759], "by_temperature_w_per_m_k": {"100 K": 0.475, "150 K": 0.603, "200 K": 0.685, "250 K": 0.741, "300 K": 0.779, "400 K": 0.826, "500 K": 0.851, "600 K": 0.866}}, "dielectric_response": {"method": "Perturbation theory in r²SCAN+rVV10 by our DFT code, on a shifted 2×2×2 mesh, with the ions' part from the harmonic modes at Γ. One soft mode can dominate that part in a cell.", "known_error": "These weren't themselves checked against measurements. In 356 oxide cells both constants were a median 2% above those of a method in VASP, whose static constant erred by about 25% against measured oxides. That one was 1.6 to 1.8 times too high for five of nine films with much La or Zr, and only 0.4 to 0.6 of the four highest measured constants, those of Nb₂O₅, SrTa₂O₆, LaLuO₃ and a bismuth borate.", "electronic_dielectric_constant": 3.98, "static_dielectric_constant": 14.7, "mean_born_charges_e": {"Ga": 2.85, "O": -2.02, "Zn": 2.11}}, "notes_on_the_results": {"remarks": ["2 of the 6 melts showed Bragg peaks at first, and ended amorphous only when cooled again, faster."]}, "run_times": ["r²SCAN+rVV10 relaxation, perturbation theory with a field and Allen–Feldman sums in our DFT code (102 atoms): 621 s on 16 vCPUs (Intel Xeon)."]}